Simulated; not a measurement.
{"formula": "ZnTe", "space_group": "F-43m", "property": "point defect", "of": {"defect": "interstitial Ta"}, "method": {"name": "HSE06 supercell at one k-point, with the atoms relaxed from where r²SCAN+rVV10 left them after a search in PBEsol, and corrected for its size, with r²SCAN+rVV10's changes of energy in a larger supercell of 128 atoms", "program": "VASP 6.6.1, with our DFT code for the band gap and the permittivities, and pydefect 0.10.1 for the correction", "known_error": "Twelve levels of V to Ni in five semiconductors, none an oxide or halide, lay 0.2 eV too near the valence band on average and up to 0.75; those tests had no larger supercell, no relaxation in the hybrid and no 4d or 5d guest. This method failed a later check on impurities of many sorts, though it would have passed without the cases in Ge. It missed 11 of 52 measured levels, and we allowed at most a fifth. With each missed one put at a band edge, it was off by 17% of the gap on average, and a guess of mid-gap by 24%. That leaves out 54 more, which it hadn't settled or hadn't been run for. Of the 33 in hosts other than Ge it missed 2, and was off by 9%, against that guess's 24%."}, "notes": ["Charges from +5 to −1 were calculated, in a supercell of 54 atoms whose images lie 12.9 Å apart. There, at one mean-value k-point, away from Γ, VASP relaxed 25 defect structures with PBEsol, and then, with r²SCAN+rVV10, the best at each charge that the defect held. A relaxation stops, often at its first step in the second functional, once it is predicted to gain under 4 meV more in the first or 8 meV in the second, and that gain is counted. One that runs out of steps may have up to 50 meV left. The size correction (after Kumagai and Oba) uses a static permittivity of 10.3.", "Where Ta has a partly filled d or f shell, its levels are less sure, since its starting structures and spins come from semilocal functionals, and a hybrid too can misplace such a shell.", "Each charge's spin was chosen at a k-point that splits degenerate levels, and in PBEsol unless another came close there, so a higher one may be the true one. Only its likeliest places were calculated, so a lower one may have been missed. Only the nearest neighbours are listed, so longer bonds may be left out.", "Spin–orbit coupling is left out, though it is strong in the 5d shell of Ta, so any level or spin that involves that shell is less sure.", "The remaining notes are on the crystal's structure and ground state.", "The gap in r²SCAN+rVV10 is typically 20 to 30% too narrow, by our tests.", "With spin–orbit coupling a gap in r²SCAN+rVV10 is usually too narrow, so it needn't be nearer the real one than the gap without."], "values": {"host_band_gap_eV": 2.32, "stable_charges": [2, 1, 0], "transition_levels": [{"charges": "+2/+1", "above_valence_band_eV": 1.4, "below_conduction_band_eV": 0.92}, {"charges": "+1/0", "above_valence_band_eV": 1.93, "below_conduction_band_eV": 0.39}], "capture_of_a_carrier": {"charge_before": 1, "captures": "hole", "zero_phonon_line_eV": 1.4, "relaxation_energy_eV": 0.26, "mean_phonon_energy_meV": 18, "huang_rhys_factor": 14.6, "classical_barrier_to_nonradiative_capture_eV": 1.26, "emission_peak_if_radiative_eV": 1.14, "emission_width_at_300_K_eV": 0.28}}, "structure": {"cell": {"a": 6.082}, "sites": [["Zn", "4a", 0, 0, 0], ["Te", "4c", 0.25, 0.25, 0.25]], "relaxed_in": "r²SCAN+rVV10", "starting_structure": "a measured one from the Crystallography Open Database"}, "ground_state": {"method": "r²SCAN+rVV10", "program": "our DFT code", "energy_above_hull_meV_per_atom": 0, "magnetic_order": "none"}, "notes_on_the_results": {"notes": ["VASP then relaxed the perfect cell and seven of the defect's structures in HSE06, on the same lattice but without dispersion forces. The perfect cell's atoms hardly moved. The valence-band top is the perfect cell's highest level, moved by r²SCAN's step from its k-point to the true top, and the gap of 2.3 eV is HSE06's by our DFT code. These values leave out spin–orbit coupling, which narrows the ground state's gap by 0.28 eV.", "With r²SCAN+rVV10, VASP also relaxed the states that are stable or nearly so in a larger supercell, of 128 atoms whose images lie 17.2 Å apart, and corrected them likewise. That changed their energies by −0.07 eV at +3, −0.02 eV at +2, +0.02 eV at +1, +0.03 eV at 0 and −0.04 eV at −1. HSE06 wasn't run in that cell, and its energies at those charges are given the same changes.", "As the Fermi level rises through the gap, the defect's charge goes from +2 to +1, then 0. (+2/+1) lies 1.40 eV above the valence-band top and 0.92 eV below the conduction-band bottom. (+1/0) lies 1.93 eV above the valence-band top and 0.39 eV below the conduction-band bottom. No negative state was found to be stable in the gap (though the crossing (0/−1) lies only 0.10 eV inside the conduction band).", "Counting from the valence-band top, the study from r²SCAN+rVV10's energies, in the same gap, has (+2/+1) at 1.25 eV; (+1/0) at 1.75 eV; (0/−1) at 2.22 eV.", "At a charge of +2, with three unpaired electrons and 86% of the atoms' spin on one Ta, it has 4 Zn at 2.83 Å and 6 Te at 3.01 Å. At a charge of +1, with two unpaired electrons and 84% of the atoms' spin on one Ta, it has 4 Zn at 2.65 to 2.87 Å and 6 Te at 3.00 to 3.10 Å. At a charge of 0, with one unpaired electron and 80% of the atoms' spin on one Ta, it has 4 Zn at 2.63 to 2.86 Å and 6 Te at 2.97 to 3.09 Å.", "The defect's own relaxation in HSE06 gained 0.01 eV at +5, 0.04 eV at +4, 0.03 eV at +3, 0.03 eV at +2, 0.03 eV at +1, 0.01 eV at 0 and 0.01 eV at −1.", "At a charge of +1 the defect can capture a hole from the valence-band top, which frees 1.40 eV. The atoms then move, by 3.3 amu^½ Å in mass-weighted distance, and give 0.26 eV to phonons, so the emission peaks at 1.14 eV. Of that relaxation, 0.09 eV is the correction for the cell's size, mostly for the ions' polarisation beyond it. The motion and its forces are only those within the cell. By the forces that set off that motion, the phonons' mean energy is 18 meV, and so the Huang–Rhys factor is 15. That makes the band 0.16 eV wide at half its height in the cold, and 0.28 eV at 300 K. The two states' parabolas cross 1.3 eV up, which is the classical barrier to capture without light. Any error in HSE06's gap passes into these energies. Stiff modes rule the phonons' mean energy, so the Huang–Rhys factor is a lower bound. This isn't the light of a transition within Ta's own d or f shells, which wasn't calculated. In our one test, HSE06 put the emission of C in GaN 0.6 eV too low.", "The functionals r²SCAN+rVV10, HSE06 and DD-RSH-CAM agree that this defect can turn positive (a donor level), but not on whether it can also turn negative (an acceptor level): in r²SCAN+rVV10 and DD-RSH-CAM it is stable at a charge of +2, +1, 0 and −1; in HSE06 at +2, +1 and 0. A level counts here however deep it is, and needn't dope the crystal. Of the levels that can be compared, (+1/0) differs most: r²SCAN+rVV10, HSE06 and DD-RSH-CAM put it 75%, 83% and 79% of the way up their gaps, and differ by 8% of the gap. These results aren't independent: each hybrid starts from r²SCAN+rVV10's structures and spins and tries no other charge, and r²SCAN+rVV10 takes HSE06's band edges.", "Across a series of dopants between the atoms in this crystal, r²SCAN+rVV10 and HSE06 mostly agree on the trend of the levels that both give as values. Among 5 dopants, 12 pairs of those levels have the same charges and lie at least 5% of the gap apart in some functional, and both put 11 of these pairs in the same order. That leaves out any level that one of them doesn't settle, on which they may agree less. DD-RSH-CAM has too few of those levels to be compared."]}, "run_times": {"this_property": ["Our DFT code, r²SCAN single point, 2 runs (2 atoms): 4 s (6×6×6 k-mesh) and 5 s (9×9×9 k-mesh) on 4 vCPUs (AMD EPYC).", "Our DFT code, r²SCAN single point with band energies, 3 runs (2 atoms): from 3 s (6×6×6 k-mesh, bands at 9 k-points) to 4 s (6×6×6 k-mesh, bands at 45 k-points) on 4 vCPUs (AMD EPYC), summing to 10 s.", "Our DFT code, HSE06 single point with band energies (2 atoms, 6×6×6 k-mesh, bands at 3 k-points): 14 s on 16 vCPUs (AMD EPYC).", "Our DFT code, r²SCAN DFPT Γ-point phonons, permittivity and Born charges with their ground state (2 atoms, 7×7×7 k-mesh, further k-points of its own for the field's response): 13 s on 4 vCPUs (AMD EPYC).", "pydefect, finite-size charge corrections, 42 runs: 2 to 3 s each on 4 vCPUs (AMD EPYC), summing to 97 s.", "Its runs, timed or not, include those on the perfect crystal, and the semilocal search for the defect's structures."]}}